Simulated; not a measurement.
{"formula": "SrCuZnGa", "space_group": "R3m", "property": "orbital make-up of the electronic states", "method": {"name": "r²SCAN, with Löwdin's projections of the states", "program": "our DFT code", "known_error": "In our tests on 61 crystals, our DFT code and VASP agreed within 0.05 eV on a centre and 1 point on a share nine times in ten, but another choice of orbitals often changes a share by 10 to 60% of itself, and typically moves a centre by 0.1 eV, or by 0.3 for an early metal's d and 0.7 for a metal's p."}, "notes": ["Our DFT code projects the states on free atoms' orbitals, made orthogonal by Löwdin's method, and our own script averages over energy, so counts and shares are approximate.", "A shell's centre is the mean energy of the middle 80% of its filled states, over all its element's atoms, and its marks are the means around their 10% and 90% points. Its count includes its share of the bonds, so a formally empty shell has one too.", "In our tests against measurement (in arXiv:1505.05245 and arXiv:2007.11150), r²SCAN put the d states of Zn and Cd 1.6 to 3.2 eV too high.", "Energies are from the Fermi level, and states are counted down to −12 eV, or −17 for Zn 3d, Ga 4s and Ga 4p. A shell may have gaps between its marks, so its centre is a mean and needn't be a level. Weight in a distant band can pull a mark far out, and the centre too.", "Densities of states are of both spins, and are converged to about 5%, except beside narrow peaks and in dips. Those at the Fermi level are averaged over about 0.1 eV, so beside a steep edge they take in its tail.", "The rest of the states lies in shells that aren't named, such as most elements' outer s, or in no orbital, as between the atoms. Most metals' empty p shells aren't projected on, so their neighbours' counts and shares take in part of that weight.", "The empty d shell of Sr is projected on for the shares, and not for the counts.", "The d shell of Sr is wide enough to take in part of the neighbours' states, so its weight at the Fermi level can be too high."], "values": {"filled_shells": {"Cu 3d": {"electrons_per_atom": 9.8, "centre_eV": -3.34, "lower_mark_eV": -4.0, "upper_mark_eV": -2.7}, "Zn 3d": {"electrons_per_atom": 10.0, "centre_eV": -7.6, "lower_mark_eV": -7.9, "upper_mark_eV": -7.3}, "Ga 4s": {"electrons_per_atom": 1.6, "centre_eV": -6.46, "lower_mark_eV": -8.9, "upper_mark_eV": -2.1}, "Ga 4p": {"electrons_per_atom": 3.3, "centre_eV": -2.45, "lower_mark_eV": -6.0, "upper_mark_eV": -0.5}}, "states_at_the_fermi_level_per_eV_per_atom": 0.55, "mean_states_per_eV_per_atom_in_ranges_from_the_fermi_level": {"−1.5 to 0 eV": 0.41, "−0.3 to 0 eV": 0.41, "0 to 0.3 eV": 0.67, "0 to 1.5 eV": 0.48}, "shares_at_the_fermi_level_percent": {"Sr 4d": 41, "Ga 4p": 25, "Cu 3d": 4, "Ga 4s": 1, "Zn 3d": 1, "the rest": 27}, "states_at_the_fermi_level_per_eV_per_atom_of_its_element": {"Sr 4d": 0.9, "Cu 3d": 0.098, "Zn 3d": 0.013, "Ga 4s": 0.026, "Ga 4p": 0.56}}, "structure": {"cell": {"a": 4.274, "c": 16.584}, "sites": [["Sr", "3a", 0, 0, 0], ["Cu", "3a", 0, 0, 0.1888], ["Zn", "3a", 0, 0, 0.5159], ["Ga", "3a", 0, 0, 0.8043]], "relaxed_in": "r²SCAN", "starting_structure": "a calculated one from the Alexandria database"}, "ground_state": {"method": "r²SCAN", "program": "our DFT code", "energy_above_hull_meV_per_atom": 54, "magnetic_order": "none"}, "notes_on_the_results": {"notes": ["Within 1.5 eV of the Fermi level the density of states, per eV and atom and averaged over about 0.1 eV, is highest (0.69) at +0.15 eV. It stays above half of that from −0.23 to +0.53 eV. Within 1.5 eV of the Fermi level it is lowest (0.20) at −0.35 eV."]}, "run_times": {"this_property": ["Our DFT code, r²SCAN single point with density of states, 2 runs (4 atoms, 10×10×10 k-mesh, 18×18×18 k-mesh for the density of states): 21 to 24 s each on 16 vCPUs (AMD EPYC).", "Of these, the runs added for the analysis of the shells (methods run: r²SCAN) used 6.4 vCPU-minutes.", "Of these, the runs added for the analysis of the Fermi level (methods run: r²SCAN) used 5.6 vCPU-minutes.", "A calculation may also rest on runs that weren't added for it."]}}